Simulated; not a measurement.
{"formula": "As2Te5", "space_group": "C2/m", "property": "lattice thermal conductivity", "of": {"temperature_K": 300}, "method": {"name": "the phonons' Boltzmann equation with three-phonon, four-phonon and isotope scattering but none by electrons, and wave-like tunnelling between branches, on forces from r²SCAN+rVV10", "program": "The DFT code, phono3py 4.13 and FourPhonon 1.3, with our own scripts for the force constants", "known_error": "In our test of r²SCAN+rVV10 near 300 K on 14 crystals of layers or chains, and none of molecules, it was typically a factor of 1.4 from the measured value, and mostly too high. None of those was a metal or a magnet, or held hydrogen."}, "notes": ["The conductivity is a mean over directions, for the perfect lattice as it is at 0 K, whether or not that survives to this temperature.", "The force constants were fitted to the forces in 206 randomly displaced supercells, without the long-range forces of Born charges, which need a gap.", "Across weak bonds the value is the least sure: in three layered crystals, other random supercells moved it by 11 to 24%, and the ratio of the best direction to the worst by up to 37%.", "The strongest bonds set the cubic forces' share, which says little of a loosely held atom.", "The carriers' medians are weighted by the heat that each mode carries, and that of the free path needn't be the product of the other two. These medians follow whichever modes still carry the heat, so more scattering can raise them.", "The carriers' speed along a direction is only its part that way, and the figures that name no direction are of the mean.", "Branches are counted from the lowest at each wavevector.", "The phonons' mesh has 1,710 wavevectors, and a listed mode's share of the heat is that of all its equivalent wavevectors together. The modes nearest Γ also stand for the longer waves that the mesh misses, so their shares, and those of the lowest frequencies, depend on the mesh.", "Tunnelling between branches is in the conductivity, and is left out of the shares of the heat and of the medians.", "The grains' walls are taken to scatter every phonon. The values by axis within one grain have the bulk crystal's tunnelling.", "An element's sites are numbered in the order in which the structure lists them.", "The heat capacity and the diffusivity too are the vibrations' alone.", "The supercells' electrons are smeared by 0.2 eV, which weakens any anomaly that comes from the Fermi surface.", "Wavevectors q are in the reciprocal axes of the conventional cell.", "The values leave out spin–orbit coupling."], "caution": "The crystal's structure or ground state is in some doubt; see the notes after the results.", "values": {"conductivity_W_per_m_K": 1.4, "conductivity_by_axis_W_per_m_K": {"a": 0.79, "b": 2.9, "c": 0.71}, "principal_conductivities_W_per_m_K": [0.5, 0.85, 2.9], "isotopically_pure_conductivity_W_per_m_K": 1.4, "conductivity_in_100_nm_grains_W_per_m_K": 1.2, "conductivity_by_axis_within_one_100_nm_grain_W_per_m_K": {"a": 0.61, "b": 2.4, "c": 0.6}, "frequency_below_which_heat_is_carried_in_100_nm_grains_cm-1": {"50%": 44, "90%": 133}, "percent_of_heat_by_the_lowest_three_branches_in_100_nm_grains": 48, "lattice_thermal_diffusivity_mm2_per_s": 1.1, "isochoric_heat_capacity_MJ_per_m3_K": 1.3, "heat_carriers": {"median_free_path_nm": 8.1, "median_speed_km_per_s": 1.4, "median_lifetime_ps": 6.9, "percent_of_heat_capacity_that_carries_half_the_heat": 4.5}, "heat_carriers_along_the_best_direction": {"median_speed_km_per_s": 1.4, "median_lifetime_ps": 6.1, "percent_of_heat_capacity_that_carries_half_the_heat": 4.3}, "heat_carriers_along_the_worst_direction": {"median_speed_km_per_s": 0.71, "median_lifetime_ps": 8.8, "percent_of_heat_capacity_that_carries_half_the_heat": 1.1}, "frequency_below_which_heat_is_carried_cm-1": {"50%": 37, "90%": 124}, "percent_of_heat_by_frequency_cm-1": {"0 to 20": 23, "20 to 40": 31, "40 to 60": 16, "60 to 80": 12, "80 to 100": 5, "100 to 120": 3, "120 to 140": 3, "140 to 160": 3, "over 160": 5}, "percent_of_heat_by_branch": {"1": 17, "2": 18, "3": 20, "4": 3, "5": 4, "6": 4, "7 to 21": 33}, "modes_that_carry_the_most_heat": [{"branch": 3, "at": "q = (0, 1/19, 0)", "equivalent_wavevectors": 2, "frequency_cm-1": 16, "speed_km_per_s": 3.6, "lifetime_ps": 57, "percent_of_heat": 2.3}, {"branch": 3, "at": "q = (1/5, 1/19, 0)", "equivalent_wavevectors": 4, "frequency_cm-1": 20, "speed_km_per_s": 3.3, "lifetime_ps": 37, "percent_of_heat": 2.3}, {"branch": 3, "at": "q = (1/5, 0, 0)", "equivalent_wavevectors": 2, "frequency_cm-1": 12, "speed_km_per_s": 2.4, "lifetime_ps": 60, "percent_of_heat": 1.1}, {"branch": 3, "at": "q = (0, 1/19, 1/9)", "equivalent_wavevectors": 4, "frequency_cm-1": 21, "speed_km_per_s": 3.4, "lifetime_ps": 18, "percent_of_heat": 1.1}, {"branch": 3, "at": "q = (1/5, 1/19, −1/9)", "equivalent_wavevectors": 4, "frequency_cm-1": 24, "speed_km_per_s": 3.2, "lifetime_ps": 17, "percent_of_heat": 1.0}, {"branch": 2, "at": "q = (0, 1/19, 0)", "equivalent_wavevectors": 2, "frequency_cm-1": 11, "speed_km_per_s": 2.4, "lifetime_ps": 56, "percent_of_heat": 0.9}, {"branch": 1, "at": "q = (1/5, 1/19, 0)", "equivalent_wavevectors": 4, "frequency_cm-1": 12, "speed_km_per_s": 2.1, "lifetime_ps": 35, "percent_of_heat": 0.9}, {"branch": 3, "at": "q = (1/5, 2/19, 0)", "equivalent_wavevectors": 4, "frequency_cm-1": 33, "speed_km_per_s": 3.1, "lifetime_ps": 17, "percent_of_heat": 0.8}], "heat_capacity_weighted_anharmonic_linewidth_percent_of_frequency": 2.4, "cubic_forces_at_classical_thermal_displacements_percent_of_harmonic": 20, "four_phonon_percent_of_heat_carrying_phonons_scattering": 13, "tunnelling_percent_of_conductivity": 6}, "structure": {"cell": {"a": 14.142, "b": 4.037, "c": 8.481, "beta": 115.83}, "sites": [["As", "4i", 0.2816, 0, 0.1531], ["Te", "2a", 0, 0, 0], ["Te", "4i", 0.2174, 0, 0.6366], ["Te", "4i", 0.5132, 0, 0.7489]], "relaxed_in": "r²SCAN+rVV10", "starting_structure": "a calculated one from the Open Quantum Materials Database"}, "ground_state": {"method": "r²SCAN+rVV10", "program": "dft", "energy_above_hull_meV_per_atom": 46, "magnetic_order": "none"}, "notes_on_the_results": {"notes": ["The direction of the lowest principal value lies 26° from the normal to a and b.", "In r²SCAN+rVV10 the crystal has no gap, or one of under 0.1 eV. Heat that electrons carry, which is most of a good metal's, is left out, and so is their scattering of phonons. In our test, InAs, InSb and black phosphorus, whose calculated gaps are under 0.1 eV, came within 13% of their measured conductivities. Cu, TiC and θ-TaN came within 15% of the lattice's part in published calculations that have that scattering, but W was 4 times as high. Al was about 2 to 3.5 times as high as published even without it. TiN, HfN, TaC and NbC, which were checked for their high values, were 4 to 9 times as high as published lattice parts.", "The conductivity would be 18% higher without four-phonon scattering, and 7% lower in the relaxation-time approximation.", "Our own correction for the longest sound waves, which phono3py's mesh samples poorly, gives 7% of the conductivity.", "Tunnelling isn't calculated again for the mean values without four-phonon scattering, with one isotope of each element and in grains, but is held at 0.08 W/(m K).", "By the fitted force constants, the lowest optical mode at Γ is 40 cm⁻¹, moving the atoms mostly along b, with 87% of its kinetic energy on Te (48% on Te1 and 28% on Te2) and 13% on As; and the lowest mode of the waves that double the cell, at q = (1, 0, 1/2), is 22 cm⁻¹, with 97% of its kinetic energy on Te (42% on Te3 and 32% on Te2). Under 40 cm⁻¹ the fit can be off by tens of cm⁻¹, and can hide a weak instability.", "A separate calculation of its harmonic spectrum, by frozen waves, found no imaginary mode at its own wavevectors.", "The remaining notes are on the crystal's structure and ground state.", "The crystal's relaxation moved far from the starting structure.", "The ground state's bands, in r²SCAN+rVV10, touch or overlap only slightly, and that functional can close a real gap."]}, "run_times": {"this_property": ["Drawing of randomly displaced supercells: 1 s on 4 vCPUs (AMD EPYC).", "r²SCAN+rVV10 single point, 210 runs: from 14 s (21 atoms, 24 k-points) to 56 s (35 atoms, 3×3×3 k-mesh) on 16 vCPUs (AMD EPYC), summing to 88 min.", "phono3py and FourPhonon, phonon Boltzmann transport with three-phonon scattering and randomly sampled four-phonon processes, after a fit of force constants to given forces (7 atoms, 1,710 three-phonon q-points): 7.5 min on 16 vCPUs (AMD EPYC).", "Together these used 26 vCPU-hours."]}}